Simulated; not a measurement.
{"formula": "MnRuAs2", "space_group": "Pmn2_1", "property": "Bader charges", "method": {"name": "r²SCAN, with Bader's analysis of the density", "program": "our DFT code", "known_error": "In our tests on over 100 crystals, our DFT code's and VASP's mean charges of an element differed by 0.01 e in the median, and by about 0.3 e at most, in perchlorates, where our DFT code's match a calculation with all the electrons."}, "notes": ["Sites are numbered by element in the order of the structure's list, and are given only where an element's atoms differ by 0.05 e or more.", "A Bader charge is not an oxidation state: in a salt it's usually smaller, and in an alloy it also counts how the atoms share the space.", "Our own script averages the atoms' charges, and gives any maximum of the density on a bond between two like atoms of a non-metal or metalloid to those atoms.", "Electrons between the atoms, as in an electride, count as an atom's unless the density has a maximum there.", "The remaining notes are on the crystal's structure and ground state.", "r²SCAN can give a metal moments that are too large, or that the real one lacks, and can choose the wrong order."], "values": {"mean_charges_e": {"Mn": 0.87, "Ru": -0.05, "As": -0.41}, "charges_of_unlike_sites_e": {"As1": -0.36, "As2": -0.46}, "mean_basin_volumes_Å3": {"Mn": 10.7, "Ru": 16.0, "As": 18.1}}, "structure": {"cell": {"a": 3.698, "b": 5.541, "c": 6.134}, "sites": [["Mn", "2a", 0, 0.238, 0], ["Ru", "2a", 0, 0.7515, 0.1024], ["As", "2a", 0, 0.0651, 0.3881], ["As", "2a", 0, 0.544, 0.7154]], "relaxed_in": "r²SCAN", "starting_structure": "a calculated one, made by putting other elements into a structure from the Materials Project or the Crystallography Open Database and relaxing it with the learned potential PET-OMat"}, "ground_state": {"method": "r²SCAN", "program": "our DFT code", "energy_above_hull_meV_per_atom": 54, "magnetic_order": "ferromagnetic"}, "run_times": {"this_property": ["Our DFT code, r²SCAN single point with Bader charges (8 atoms, 700 k-points, spin-polarised): 55 s on 16 vCPUs (AMD EPYC)."]}}